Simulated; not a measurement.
{"formula": "Co6OF11", "space_group": "Amm2", "property": "band gap and magnetic moments under pressure", "method": {"name": "r²SCAN+U (U = 2.3 eV on Co), from cells of slightly less and more volume with the shape and atoms relaxed, at 0 K", "program": "dft", "known_error": "In our tests of r²SCAN on nine mostly stiff crystals without moments, the gap's dE/d ln V was on average 1.0 eV from the measured one and its dE/dP 7 meV per GPa, though a soft crystal's error per GPa can be many times that, and those tests say nothing of a magnet's slopes."}, "notes": ["The remaining notes are on the crystal's structure and ground state.", "In our tests on five chlorides and bromides, the gap in r²SCAN with a U was up to 1.5 eV too narrow. We have tested no fluoride, whose gap may be several eV too narrow.", "r²SCAN+U can choose the wrong magnetic order, or give one to a crystal that really has none."], "values": {"gap_slope_with_pressure_meV_per_GPa": -30.9, "gap_slope_with_log_volume_eV": 3.61, "least_direct_gap_slope_with_log_volume_eV": null, "log_moment_slope_with_log_volume": 0.11, "hydrostatic_bulk_modulus_GPa": 117}, "structure": {"cell": {"a": 3.171, "b": 19.958, "c": 6.52}, "sites": [["Co", "2a", 0, 0, 0], ["Co", "2b", 0.5, 0, 0.4628], ["Co", "4d", 0, 0.1658, 0.4823], ["Co", "4e", 0.5, 0.1671, 0.9812], ["O", "2a", 0, 0, 0.2681], ["F", "2a", 0, 0, 0.688], ["F", "4d", 0, 0.1649, 0.1768], ["F", "4d", 0, 0.1686, 0.787], ["F", "4e", 0.5, 0.0649, 0.9688], ["F", "4e", 0.5, 0.101, 0.4863], ["F", "4e", 0.5, 0.2317, 0.4816]], "relaxed_in": "r²SCAN+U (U = 2.3 eV on Co)", "starting_structure": "a calculated one from the Alexandria database"}, "ground_state": {"method": "r²SCAN+U", "program": "dft", "energy_above_hull_meV_per_atom": 27, "band_gap_eV": 1.22, "magnetic_order": "ferrimagnetic"}, "notes_on_the_results": {"notes": ["With 2% less and more volume (steps of 0.02 in ln V), and the shape and atoms relaxed, in the same magnetic order, the pressure changes by +2.44 and −2.23 GPa, which is a bulk modulus of 117 GPa. Each 1% of volume changes a by 0.20%, b by 0.43% and c by 0.37%.", "The r²SCAN+U gap changes by −70 meV when squeezed and by +74 meV when stretched, so dE/d ln V is 3.61 eV and dE/dP is −30.9 meV per GPa.", "The least direct gap is given no slope, since the cell folds the bands of a smaller one.", "The integral of the spin density's size, which is 1.01 μB per atom, changes by −0.23% when squeezed and by +0.22% when stretched, so d ln m/d ln V is 0.11. The net moment doesn't change."]}, "run_times": {"this_property": ["r²SCAN+U relaxation in a fixed cell, 6 runs (18 atoms, 192 k-points, spin-polarised): from 63 s (2 steps) to 5.4 min (5 steps) on 16 vCPUs (Intel Xeon), summing to 18 min.", "r²SCAN+U single point with band energies, 3 runs (18 atoms, 192 k-points, spin-polarised): from 57 s (bands at 38 k-points) to 74 s (bands at 47 k-points) on 16 vCPUs (Intel Xeon), summing to 3.3 min.", "Together these used 5.7 vCPU-hours."]}}